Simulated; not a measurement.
{"formula": "La5IrGe2N", "space_group": "Cmc2_1", "property": "Bader charges", "method": {"name": "r²SCAN, with Bader's analysis of the density", "program": "our DFT code", "known_error": "In our tests on over 100 crystals, our DFT code's and VASP's mean charges of an element differed by 0.01 e in the median, and by about 0.3 e at most, in perchlorates, where our DFT code's match a calculation with all the electrons."}, "notes": ["Sites are numbered by element in the order of the structure's list, and are given only where an element's atoms differ by 0.05 e or more.", "A Bader charge is not an oxidation state: in a salt it's usually smaller, and in an alloy it also counts how the atoms share the space.", "Our own script averages the atoms' charges, and gives any maximum of the density on a bond between two like atoms of a non-metal or metalloid to those atoms.", "Electrons between the atoms, as in an electride, count as an atom's unless the density has a maximum there.", "The values leave out spin–orbit coupling."], "caution": "The crystal's structure or ground state is in some doubt; see the notes after the results.", "values": {"mean_charges_e": {"La": 1.41, "Ir": -1.98, "Ge": -1.66, "N": -1.75}, "charges_of_unlike_sites_e": {"La1": 1.54, "La2": 1.2, "La3": 1.32, "La4": 1.52, "La5": 1.48, "Ge1": -1.89, "Ge2": -1.43}, "mean_basin_volumes_Å3": {"La": 23.5, "Ir": 33.4, "Ge": 32.6, "N": 16.1}}, "structure": {"cell": {"a": 4.69, "b": 17.943, "c": 11.038}, "sites": [["La", "4a", 0, 0.0268, 0], ["La", "4a", 0, 0.2636, 0.2768], ["La", "4a", 0, 0.3322, 0.5803], ["La", "4a", 0, 0.361, 0.97], ["La", "4a", 0, 0.4721, 0.2446], ["Ir", "4a", 0, 0.186, 0.9118], ["Ge", "4a", 0, 0.0917, 0.2779], ["Ge", "4a", 0, 0.1447, 0.6758], ["N", "4a", 0, 0.5001, 0.033]], "relaxed_in": "r²SCAN", "starting_structure": "a calculated one from the Alexandria database"}, "ground_state": {"method": "r²SCAN", "program": "our DFT code", "energy_above_hull_meV_per_atom": 26, "magnetic_order": "ferromagnetic", "kind_of_order_is_decided_in_this_method": false}, "notes_on_the_results": {"notes": ["The remaining notes are on the crystal's structure and ground state.", "The magnetic order is undecided, since the lowest states are too close to rank with confidence. DFT often gives a metal weak moments that the real one lacks, so this one's may not be real."]}, "run_times": {"this_property": ["Our DFT code, r²SCAN single point with Bader charges (18 atoms, 270 k-points, spin-polarised): 2.7 min on 16 vCPUs (AMD EPYC)."]}}